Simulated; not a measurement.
{"formula": "Tl3Mg2PaSe6", "space_group": "C2/m", "property": "orbital make-up of the electronic states", "method": {"name": "r²SCAN+rVV10, with Löwdin's projections of the states", "program": "our DFT code", "known_error": "In our tests on 61 crystals, our DFT code and VASP agreed within 0.05 eV on a centre and 1 point on a share nine times in ten, but another choice of orbitals often changes a share by 10 to 60% of itself, and typically moves a centre by 0.1 eV, or by 0.3 for an early metal's d and 0.7 for a metal's p."}, "notes": ["Our DFT code projects the states on free atoms' orbitals, made orthogonal by Löwdin's method, and our own script averages over energy, so counts and shares are approximate.", "A shell's centre is the mean energy of the middle 80% of its filled states, over all its element's atoms, and its marks are the means around their 10% and 90% points. Its count includes its share of the bonds, so a formally empty shell has one too.", "Energies are from the valence-band top, and states are counted down to −12 eV, or −17 for Tl 6s, Tl 6p, Pa 6d and Se 4p. A shell may have gaps between its marks, so its centre is a mean and needn't be a level. Weight in a distant band can pull a mark far out, and the centre too.", "In reality the 5f states of Pa are much changed by spin–orbit coupling and by correlation, which are left out, so their figures are only a rough guide.", "The shares of the highest filled and the lowest empty state are means over any states that are degenerate with them. Those within 0.3 eV can differ, since a flatter band nearby can outweigh that state.", "The rest of the states lies in shells that aren't named, such as most elements' outer s, or in no orbital, as between the atoms. Most metals' empty p shells aren't projected on, so their neighbours' counts and shares take in part of that weight.", "The d shell of Pa is wide enough to take in part of the neighbours' states, so its weight in the filled states can be too high.", "These states are calculated without spin–orbit coupling, which would split Se 4p and Tl 6p.", "The remaining notes are on the crystal's structure and ground state.", "Few compounds of Pa have been made, so a missing competing phase is likelier than usual.", "The gap in r²SCAN+rVV10 is typically 20 to 30% too narrow, by our tests.", "With spin–orbit coupling a gap in r²SCAN+rVV10 is usually too narrow, so it needn't be nearer the real one than the gap without."], "structure": {"cell": {"a": 6.915, "b": 11.98, "c": 8.069, "beta": 106.55}, "sites": [["Tl", "2a", 0, 0, 0], ["Tl", "4g", 0, 0.3334, 0], ["Mg", "4h", 0, 0.1667, 0.5], ["Pa", "2d", 0, 0.5, 0.5], ["Se", "4i", 0.2331, 0, 0.7004], ["Se", "8j", 0.2333, 0.3333, 0.6994]], "relaxed_in": "r²SCAN+rVV10", "starting_structure": "a calculated one from the Alexandria database"}, "values": {"filled_shells": {"Tl 6s": {"electrons_per_atom": 1.9, "centre_eV": -4.47, "lower_mark_eV": -6.1, "upper_mark_eV": -0.9}, "Tl 6p": {"electrons_per_atom": 1.0, "centre_eV": null, "lower_mark_eV": null, "upper_mark_eV": -1.4}, "Pa 6d": {"electrons_per_atom": 2.8, "centre_eV": null, "lower_mark_eV": null, "upper_mark_eV": -1.4}, "Pa 5f": {"electrons_per_atom": 1.7, "centre_eV": -1.26, "lower_mark_eV": -2.8, "upper_mark_eV": -0.5}, "Se 4p": {"electrons_per_atom": 4.7, "centre_eV": -2.12, "lower_mark_eV": -4.2, "upper_mark_eV": -0.9}}, "shares_within_0.3_eV_of_the_valence_band_top_percent": {"Se 4p": 52, "Pa 5f": 25, "Tl 6s": 17, "Pa 6d": 2, "Tl 6p": 1, "the rest": 3}, "shares_within_0.3_eV_of_the_conduction_band_bottom_percent": {"Pa 5f": 90, "Tl 6p": 5, "Se 4p": 3, "the rest": 2}, "shares_of_the_highest_filled_state_percent": {"Se 4p": 46, "Pa 5f": 35, "Tl 6s": 16, "Tl 6p": 1, "the rest": 2}, "shares_of_the_lowest_empty_state_percent": {"Pa 5f": 87, "Tl 6p": 8, "Se 4p": 3, "the rest": 2}}, "ground_state": {"method": "r²SCAN+rVV10", "program": "our DFT code", "energy_above_hull_meV_per_atom": 0, "magnetic_order": "none"}, "notes_on_the_results": {"notes": ["Part of Tl 6p lies far down, among the s bands, which pull its lower mark down to −12.3 eV, and can pull its centre too, which comes out at −4.55 eV, so neither is given as a value.", "Part of Pa 6d lies far down, among the s bands, which pull its lower mark down to −12.5 eV, and can pull its centre too, which comes out at −4.30 eV, so neither is given as a value."]}, "run_times": {"this_property": ["Our DFT code, r²SCAN+rVV10 single point with density of states (12 atoms, 100 k-points, 700-point k-mesh for the density of states): 65 s on 16 vCPUs (Intel Xeon)."]}}